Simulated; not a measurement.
{"formula": "Nb14WPd", "space_group": "Cmmm", "property": "electric field gradients and quadrupole couplings", "method": {"name": "r²SCAN", "program": "our DFT code", "known_error": "In our tests on 74 crystals, 83 quadrupole couplings of various elements lay typically 10% from the measured ones, and within 25% four times in five, though small ones can be far off."}, "notes": ["The gradients are for atoms at rest. Vzz is the tensor's principal value of largest size. A coupling is the size of eQVzz/h, for the isotope's tabulated quadrupole moment Q (Stone, IAEA, INDC(NDS)-0833, 2021). A site's number counts its element's sites in the structure's order.", "Spin–orbit coupling is left out, which can move the gradients at and beside W. In our tests it moved some heavy elements' by next to nothing, and Bi's in Bi₂Se₃ by over half.", "The gradient at Pd is what is left of large parts that cancel. In our repeats of gradients over 0.3 × 10²¹ V/m² that passed our other checks, our DFT code's and VASP's sizes differed by over a quarter at 3 of 36 sites of Pd and 12 of 55 of Pt.", "We haven't compared a gradient at W with measurement, so the known error doesn't cover it."], "caution": "Some of these results are doubtful; see the notes after them.", "structure": {"cell": {"a": 6.558, "b": 9.406, "c": 9.14}, "sites": [["Nb", "2a", 0, 0, 0], ["Nb", "2b", 0.5, 0, 0], ["Nb", "4e", 0.25, 0.25, 0], ["Nb", "4f", 0.25, 0.25, 0.5], ["Nb", "8n", 0, 0.2492, 0.2532], ["Nb", "8o", 0.2564, 0, 0.2537], ["W", "2c", 0.5, 0, 0.5], ["Pd", "2d", 0, 0, 0.5]], "relaxed_in": "r²SCAN", "starting_structure": "a calculated one from the Alexandria database"}, "values": {"sites": {"Nb1": {"Vzz_1e21_V_per_m2": 0.64, "asymmetry": 0.14, "Vzz_axis": "along a", "isotope": "93Nb", "quadrupole_coupling_size_MHz": 4.92, "highest_NQR_line_MHz": 0.819}, "Nb2": {"Vzz_1e21_V_per_m2": -1.29, "asymmetry": 0.73, "Vzz_axis": "along b", "isotope": "93Nb", "quadrupole_coupling_size_MHz": 9.99, "highest_NQR_line_MHz": 1.59}, "Nb3": {"Vzz_1e21_V_per_m2": -0.62, "asymmetry": 0.35, "Vzz_axis": "at 58° to its shortest bond (to Nb)", "isotope": "93Nb", "quadrupole_coupling_size_MHz": 4.83, "highest_NQR_line_MHz": 0.798}, "Nb4": {"Vzz_1e21_V_per_m2": -4.73, "asymmetry": 0.21, "Vzz_axis": "towards a neighbouring W", "isotope": "93Nb", "quadrupole_coupling_size_MHz": 36.6, "highest_NQR_line_MHz": 6.08}, "Nb5": {"Vzz_1e21_V_per_m2": 5.68, "asymmetry": 0.05, "Vzz_axis": "at 49° to its shortest bond (to Nb)", "isotope": "93Nb", "quadrupole_coupling_size_MHz": 43.9, "highest_NQR_line_MHz": 7.32}, "Nb6": {"Vzz_1e21_V_per_m2": -1.5, "asymmetry": 0.5, "Vzz_axis": "along its bonds to Nb and W", "isotope": "93Nb", "quadrupole_coupling_size_MHz": 11.6, "highest_NQR_line_MHz": 1.9}, "W": {"Vzz_1e21_V_per_m2": 28.6, "asymmetry": 0.16}, "Pd": {"Vzz_1e21_V_per_m2": -2.86, "asymmetry": 0.72, "isotope": "105Pd", "quadrupole_coupling_size_MHz": 45.7, "highest_NQR_line_MHz": 12.7}}}, "ground_state": {"method": "r²SCAN", "program": "our DFT code", "energy_above_hull_meV_per_atom": 21, "magnetic_order": "none"}, "notes_on_the_results": {"notes": ["At Nb1, a coarser mesh of k-points changes the gradient by 17%.", "At Nb2, a coarser mesh of k-points changes the gradient by 13%.", "At Nb3, a coarser mesh of k-points changes the gradient by 7%.", "At Nb6, a coarser mesh of k-points changes the gradient by 14%.", "By Löwdin's projections, Nb4's d orbitals hold 4.30 electrons, and dxy + dx²−y² − (dxz + dyz)/2 − dz² is +0.02, with z along the axis of Vzz; Nb5's d orbitals hold 4.38 electrons, and dxy + dx²−y² − (dxz + dyz)/2 − dz² is 0.00, with z along the axis of Vzz; Nb6's d orbitals hold 4.31 electrons, and dxy + dx²−y² − (dxz + dyz)/2 − dz² is −0.07, with z along the axis of Vzz. These counts move charge from anions to cations, so they compare only between sites with like neighbours, and to about 0.03 electron. A positive imbalance makes Vzz more positive, but uneven p orbitals, which aren't counted, often outweigh it.", "At W and Pd, a coarser mesh of k-points may change the gradient by up to a quarter, or by 0.04 × 10²¹ V/m² where it is small."]}, "run_times": {"this_property": ["Our DFT code, r²SCAN single point with electric field gradients, 2 runs (16 atoms): 15 s (360 k-points) and 26 s (847 k-points) on 16 vCPUs (AMD EPYC).", "Our DFT code, r²SCAN single point (16 atoms, 800 k-points): 24 s on 16 vCPUs (AMD EPYC).", "Together these used 17 vCPU-minutes."]}}